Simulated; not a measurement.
{"material": "amorphous Al₅₀Nb₅₀ oxide", "nominal_atomic_percent": {"Al": 16.67, "Nb": 16.67, "O": 66.67}, "how_its_cells_were_made": "The learned potential PET-MAD-S 1.6 cooled 6 melts of about 102 atoms (starting temperature 3200 to 3800 K) at 71 to 83 K/ps, with its pressure corrected to DFT's, to 45% of their starting temperature, and then to 300 K in a few ps. VASP, in r²SCAN+rVV10 without spin, then relaxed each glass's atoms and volume at 0 K. Springs kept the hot anions from pairing. So fast a quench leaves more disorder than a real glass has, and the composition may really crystallise or unmix.", "cell": "Number 6 of 6. One cell's values scatter about the glass's.", "atoms_in_the_cell": {"Al": 17, "Nb": 17, "O": 68}, "structure": {"method": "A learned potential's quench, last relaxed in r²SCAN+rVV10 by our DFT code.", "cubic_cell_side_angstrom": 10.904, "positions_angstrom": {"Al": [[3.59, 9.37, 1.26], [3.83, 2.84, 8.41], [7.61, 8.46, 4.74], [1.95, 2.58, 6.05], [6.83, 5.71, 4.4], [4.87, 1.23, 6.49], [9.26, 9.7, 2.47], [7.02, 1.65, 8.61], [1.16, 0.36, 10.9], [1.15, 8.27, 1.09], [2.53, 6.18, 2.36], [9.93, 2.16, 7.33], [4.07, 6.68, 4.54], [4.32, 8.98, 6.19], [4.96, 10.0, 3.74], [1.23, 5.79, 5.42], [4.83, 7.69, 9.87]], "Nb": [[7.75, 0.5, 5.1], [6.37, 2.36, 1.14], [1.51, 7.06, 8.76], [0.05, 0.65, 4.79], [5.09, 5.76, 7.3], [1.42, 10.38, 7.55], [9.48, 2.09, 10.81], [7.4, 9.48, 7.77], [1.6, 3.92, 10.74], [8.09, 6.79, 10.0], [6.36, 9.92, 0.42], [8.45, 4.54, 7.06], [2.31, 1.22, 2.69], [8.77, 3.52, 3.44], [10.06, 6.8, 2.81], [5.81, 5.72, 1.5], [4.83, 3.51, 3.77]], "O": [[0.67, 10.08, 5.61], [10.32, 0.53, 0.43], [1.12, 6.54, 6.99], [5.29, 3.8, 0.86], [5.84, 6.61, 8.77], [2.36, 6.43, 4.18], [3.31, 7.31, 8.97], [5.68, 8.99, 7.39], [2.42, 4.81, 1.16], [0.76, 6.52, 1.92], [7.57, 2.31, 10.25], [8.29, 2.51, 1.74], [8.28, 9.49, 6.07], [0.65, 1.52, 6.75], [6.71, 0.63, 6.71], [8.76, 5.56, 8.59], [5.16, 5.27, 5.05], [4.22, 5.55, 2.85], [3.22, 2.92, 3.03], [9.37, 0.95, 6.1], [6.7, 8.26, 10.41], [10.05, 1.91, 9.07], [4.46, 9.32, 10.58], [6.58, 4.25, 3.11], [6.76, 9.98, 4.14], [0.65, 0.37, 2.93], [8.25, 4.72, 5.02], [7.17, 5.5, 0.17], [1.26, 5.22, 9.48], [4.98, 2.59, 5.3], [8.41, 8.18, 8.54], [7.61, 2.16, 4.4], [3.53, 10.69, 2.74], [2.8, 7.87, 1.78], [2.84, 2.91, 9.8], [10.64, 3.48, 0.33], [5.62, 1.86, 2.78], [8.75, 8.23, 3.43], [7.33, 10.82, 9.14], [10.25, 2.7, 3.99], [9.24, 7.1, 0.38], [1.83, 1.77, 0.94], [5.33, 1.95, 8.25], [9.28, 10.86, 3.81], [3.22, 1.87, 7.05], [3.06, 9.7, 7.21], [10.65, 8.75, 2.04], [10.66, 6.33, 4.46], [4.05, 7.11, 6.35], [4.74, 6.7, 0.43], [7.05, 7.05, 5.52], [5.37, 9.44, 1.98], [1.87, 1.54, 4.61], [10.14, 3.83, 6.79], [8.14, 2.68, 7.64], [1.93, 9.93, 0.77], [6.62, 6.71, 2.87], [7.96, 10.13, 1.33], [9.17, 5.14, 2.5], [3.91, 4.52, 7.91], [0.62, 8.88, 8.09], [6.53, 4.58, 7.11], [4.48, 8.43, 4.4], [0.85, 7.75, 10.36], [1.85, 4.19, 5.62], [1.49, 0.37, 9.2], [5.66, 0.83, 0.3], [4.57, 10.72, 5.41]]}}, "density": {"method": "The volume that VASP's r²SCAN+rVV10 gave after the learned potential's quench.", "known_error": "It was 4% from the measured density (root mean square) in 45 oxide glasses and dense films.", "g_per_cm3": 4.0}, "thermal_conductivity": {"method": "Calculated by the harmonic theory of Allen and Feldman, in r²SCAN+rVV10 without spin, by our plane-wave PAW DFT code. That relaxed the cell's atoms again at its volume, to 0.003 eV/Å, and found its force constants by perturbation theory, at 500 eV and Γ. They were interpolated to 4×4×4 wavevectors, with the long-ranged forces of the Born charges. A mode's diffusivity sums its couplings to the others by the heat flux, and we gave that sum's delta function a Gaussian's standard deviation of 1.3 meV, which is four spacings of the lower half of the modes. The modes have Bose–Einstein statistics, and the structure is frozen at every temperature. Anharmonicity, the long free paths of sound waves, any electrons' heat and a film's interfaces are left out.", "known_error": "It usually reads low, and it failed its check on films. For about 55 bulk oxide glasses at room temperature, it gave a median 0.8 of the measured value, and 0.65 to 1.1 for eight in ten. About a quarter of those were measured as diffusivities, which we multiplied by our own heat capacities. For 19 oxide and nitride films the median was 0.8 too, but that range was 0.5 to 1.6, and it predicted the changes between one laboratory's films no better than assuming none. In–Zn and In–Ga–Zn oxides read 0.45 to 0.75, and no oxide of Hf or Zr could be checked. Other temperatures are nearly unchecked, and the cold values can be much lower still, as Si₃N₄'s was at 100 K.", "at_300_k_w_per_m_k": 0.881, "along_x_y_and_z_at_300_k_w_per_m_k": [0.808, 0.911, 0.924], "by_temperature_w_per_m_k": {"100 K": 0.407, "150 K": 0.582, "200 K": 0.712, "250 K": 0.809, "300 K": 0.881, "400 K": 0.977, "500 K": 1.03, "600 K": 1.07}}, "dielectric_response": {"method": "Perturbation theory in r²SCAN+rVV10 by our DFT code, on a shifted 2×2×2 mesh, with the ions' part from the harmonic modes at Γ. One soft mode can dominate that part in a cell.", "known_error": "These weren't themselves checked against measurements. In 356 oxide cells both constants were a median 2% above those of a method in VASP, whose static constant erred by about 25% against measured oxides. That one was 1.6 to 1.8 times too high for five of nine films with much La or Zr, and only 0.4 to 0.6 of the four highest measured constants, those of Nb₂O₅, SrTa₂O₆, LaLuO₃ and a bismuth borate.", "electronic_dielectric_constant": 3.77, "static_dielectric_constant": 13.9, "mean_born_charges_e": {"Al": 3.15, "Nb": 5.4, "O": -2.14}}, "run_times": ["r²SCAN+rVV10 relaxation, perturbation theory with a field and Allen–Feldman sums in our DFT code (102 atoms): 463 s on 16 vCPUs (AMD EPYC)."]}